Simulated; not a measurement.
{"formula": "LiFeF6", "space_group": "P4_2nm", "property": "band gap and magnetic moments under pressure", "method": {"name": "r²SCAN+U (U = 2.5 eV on Fe), from cells of slightly less and more volume with the shape and atoms relaxed, at 0 K", "program": "dft", "known_error": "In our tests of r²SCAN on nine mostly stiff crystals without moments, the gap's dE/d ln V was on average 1.0 eV from the measured one and its dE/dP 7 meV per GPa, though a soft crystal's error per GPa can be many times that, and those tests say nothing of a magnet's slopes."}, "notes": ["The remaining notes are on the crystal's structure and ground state.", "In our tests on five chlorides and bromides, the gap in r²SCAN with a U was up to 1.5 eV too narrow. We have tested no fluoride, whose gap may be several eV too narrow.", "r²SCAN+U can choose the wrong magnetic order, or give one to a crystal that really has none."], "caution": "Some of these results are doubtful; see the notes after them.", "structure": {"cell": {"a": 4.669, "c": 8.422}, "sites": [["Li", "2a", 0, 0, 0], ["Fe", "2a", 0, 0, 0.3539], ["F", "4c", 0.1816, 0.1816, 0.2016], ["F", "4c", 0.1904, 0.1904, 0.4992], ["F", "4c", 0.2341, 0.2341, 0.8544]], "relaxed_in": "r²SCAN+U (U = 2.5 eV on Fe)", "starting_structure": "a calculated one from the Materials Project"}, "values": {"gap_slope_with_pressure_meV_per_GPa": -2.7, "gap_slope_with_log_volume_eV": 0.08, "least_direct_gap_slope_with_log_volume_eV": 0.82, "log_moment_slope_with_log_volume": 0.06, "hydrostatic_bulk_modulus_GPa": 28.9}, "ground_state": {"method": "r²SCAN+U", "program": "dft", "energy_above_hull_meV_per_atom": 9, "band_gap_eV": 2.23, "magnetic_order": "ferromagnetic", "kind_of_order_is_decided_in_this_method": false}, "notes_on_the_results": {"notes": ["With 2% less and more volume (steps of 0.02 in ln V), and the shape and atoms relaxed, in the same magnetic order, the pressure changes by +0.61 and −0.54 GPa, which is a bulk modulus of 28.9 GPa. Each 1% of volume changes a by 0.34% and c by 0.33%.", "The r²SCAN+U gap changes by −2 meV when squeezed and by +1 meV when stretched, so dE/d ln V is 0.08 eV and dE/dP is −2.7 meV per GPa.", "The least direct gap changes by −17 meV when squeezed and by +16 meV when stretched, so its dE/d ln V is 0.82 eV and its dE/dP is −28.4 meV per GPa.", "The integral of the spin density's size, which is 0.43 μB per atom, changes by −0.12% when squeezed and by +0.11% when stretched, so d ln m/d ln V is 0.06. The net moment doesn't change.", "In this method a strain lowers the structure's energy, so it is mechanically unstable, and these results are for it with its symmetry kept.", "A slope of under 1 eV in the volume is within the method's error, so even its sign is unsure.", "The remaining notes are on the crystal's structure and ground state.", "The crystal lies 9 meV per atom above another structure of this formula, one built by analogy with a form of LiMnF₆, in space group R-3.", "The magnetic order is undecided, since the lowest states are too close to rank with confidence.", "The gap depends on the order: in r²SCAN+U and on the same k-points, another state, with opposed spins and no net moment, has a gap that is 0.10 eV wider."]}, "run_times": {"this_property": ["r²SCAN+U relaxation in a fixed cell, 5 runs (16 atoms, 192 k-points, spin-polarised): from 13 s (1 step) to 26 s (4 steps) on 16 vCPUs (Intel Xeon), summing to 1.9 min.", "r²SCAN+U single point with band energies, 3 runs (16 atoms, 192 k-points, spin-polarised): from 14 s (bands at 30 k-points) to 20 s (bands at 31 k-points) on 16 vCPUs (Intel Xeon), summing to 53 s.", "Together these used 44 vCPU-minutes."]}}